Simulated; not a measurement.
{"formula": "MnNiP2", "space_group": "Pmc2_1", "property": "relaxed structure and formation energy", "method": {"name": "r²SCAN", "program": "dft", "known_error": "On magnetic metals in our tests, it missed measured formation enthalpies by 0.08 eV per atom and volumes by 2% on average. Its competing phases and elements may have used any of our builds. Put on one zero, their energies agreed within 0.13 meV per atom in nine of ten, but about one magnetic run in fifty ended in another state."}, "notes": ["A learned potential took the relaxation's first steps, and DFT finished it. No distortion of lower symmetry was looked for, except any that an order of spins or orbitals brings, so the crystal may be unstable against one.", "The hull is built from a list of measured and predicted phases of these elements, in the same method. Most of those were relaxed by a learned potential and then loosely by DFT, which in a few left the potential's cell as it was.", "In our tests the cohesive energies of 22 transition metals missed by 0.4 eV per atom on average, and a compound carries its elements' errors in proportion.", "The states at the Fermi level are averaged over about 0.1 eV.", "A label such as P1 counts that element's sites, in the structure's order.", "Our list of phases has no other structure of this formula, so none was compared.", "The relaxed crystal is itself among the listed phases, one from the Materials Project.", "r²SCAN can give a metal moments that are too large, or that the real one lacks, and can choose the wrong order."], "structure": {"cell": {"a": 3.263, "b": 5.726, "c": 5.184}, "sites": [["Mn", "2a", 0, 0.0562, 0], ["Ni", "2b", 0.5, 0.4563, -0.0084], ["P", "2a", 0, 0.3233, 0.684], ["P", "2b", 0.5, 0.1718, 0.2989]], "relaxed_in": "r²SCAN", "before_relaxation": {"source": "a calculated one from the Materials Project", "space_group": "Pmc2_1", "cell": {"a": 3.235, "b": 5.678, "c": 5.15}, "sites": [["Mn", "2a", 0, 0.0554, 0], ["Ni", "2b", 0.5, 0.4506, 0.001], ["P", "2a", 0, 0.3198, 0.6857], ["P", "2b", 0.5, 0.1702, 0.308]]}}, "values": {"formation_energy_eV_per_atom": -0.49, "energy_above_hull_meV_per_atom": 53, "cohesive_energy_eV_per_atom": 4.15, "band_gap_eV": 0.0, "states_at_fermi_level_per_eV_per_atom": 0.35, "unenhanced_sommerfeld_coefficient_mJ_per_K2_per_mol_of_atoms": 0.83, "density_g_per_cm3": 6.02, "volume_Å3_per_atom": 12.11, "magnetic_order": "antiferromagnetic", "kind_of_order_is_decided_in_this_method": true, "net_moment_μB_per_formula_unit": 0.0, "dimensions_of_bonding": 3, "is_polar": true, "nearest_neighbours_Å": {"Mn–P": 2.24, "Ni–P": 2.28}, "neighbours": {"Mn": "6 P at 2.24 to 2.37 Å, 2 Mn at 2.67 Å and 2 Ni at 2.81 Å [MnP₆ octahedron, angles 71 to 107°]", "Ni": "6 P at 2.28 to 2.40 Å, 2 Ni at 2.64 Å and 2 Mn at 2.81 Å [NiP₆ octahedron, angles 72 to 104°]", "P1": "2 Mn at 2.24 and 2.37 Å, 4 Ni (2 at 2.29 and 2 at 2.40 Å) and 2 P at 2.72 Å", "P2": "2 Ni at 2.28 and 2.35 Å, 4 Mn (2 at 2.34 and 2 at 2.35 Å) and 2 P at 2.72 Å"}, "lowest_mixture_of_other_formulas": [{"formula": "MnNiP", "space_group": "Pnma", "share_of_atoms": 0.375, "formation_energy_eV_per_atom": -0.64, "structure_is_from": "the Materials Project"}, {"formula": "NiP2", "space_group": "Pnnm", "share_of_atoms": 0.375, "formation_energy_eV_per_atom": -0.436, "structure_is_by_analogy": true}, {"formula": "MnP", "space_group": "Pnma", "share_of_atoms": 0.25, "formation_energy_eV_per_atom": -0.558, "structure_is_from": "the Materials Project"}], "energy_above_that_mixture_meV_per_atom": 53}, "notes_on_the_results": {"notes": ["Through its 6 P, Mn shares faces with 2 Mn, edges with 2 Mn and 4 Ni, and corners with 4 Mn (Mn–P–Mn 129°) and 8 Ni. Through its 6 P, Ni shares faces with 2 Ni, edges with 4 Mn and 2 Ni, and corners with 8 Mn and 4 Ni (Ni–P–Ni 127°).", "The formation energy is relative to antiferromagnetic δ-Mn (lower in r²SCAN than its usual form), ferromagnetic fcc Ni and black P (measured enthalpies usually start from red P or else from white P, which lies higher).", "The NiP₂ in the mixture lies 20 meV per atom below a measured form, which is in space group C2/c (COD 1526196)."]}, "run_times": {"relaxation_and_ground_state": ["r²SCAN single point, 19 runs: from 6 s (8 atoms, 90 k-points, spin-polarised) to 82 s (16 atoms, 240 k-points, spin-polarised, light settings) on 4 vCPUs, summing to 12 min.", "r²SCAN single point, 12 runs (spin-polarised): from 10 s (8 atoms, 450 k-points, light settings) to 21 s (16 atoms, 252 k-points, light settings) on 16 vCPUs (AMD EPYC), summing to 2.9 min.", "r²SCAN relaxation, 2 runs (8 atoms, 400 k-points, spin-polarised, 7 steps): 27 to 31 s each on 4 vCPUs.", "r²SCAN relaxation, 2 runs (spin-polarised): 5 s (16 atoms, 216 k-points, 8 steps) and 6 s (8 atoms, 360 k-points, 11 steps) on one H100 GPU.", "r²SCAN relaxation, 2 runs (spin-polarised): 26 s (8 atoms, 360 k-points, 15 steps) and 81 s (16 atoms, 192 k-points, 9 steps) on 16 vCPUs.", "r²SCAN single point with band energies (16 atoms, 462 k-points, bands at 208 k-points, spin-polarised): 44 s on 16 vCPUs (AMD EPYC).", "Together these used 2.3 vCPU-hours and 11 s of an H100."]}}